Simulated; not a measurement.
{"formula": "CaAl3", "space_group": "R-3m", "property": "relaxed structure and formation energy", "method": {"name": "r²SCAN", "program": "dft", "known_error": "On alloys and other crystals with few anions or none in our tests, it missed measured formation enthalpies by 0.05 eV per atom and volumes by 1.5% on average. Its competing phases and elements may have used any of our builds. Put on one zero, their energies agreed within 0.13 meV per atom in nine of ten, but about one magnetic run in fifty ended in another state."}, "notes": ["A learned potential took the relaxation's first steps, and DFT finished it. No distortion of lower symmetry was looked for, except any that an order of spins or orbitals brings, so the crystal may be unstable against one.", "The hull is built from a list of measured and predicted phases of these elements, in the same method. Most of those were relaxed by a learned potential and then loosely by DFT, which in a few left the potential's cell as it was.", "The states at the Fermi level are averaged over about 0.1 eV.", "A label such as Ca1 counts that element's sites, in the structure's order.", "The formation energy is relative to fcc Ca and fcc Al."], "values": {"formation_energy_eV_per_atom": -0.264, "energy_above_hull_meV_per_atom": 8, "cohesive_energy_eV_per_atom": 3.48, "band_gap_eV": 0.0, "states_at_fermi_level_per_eV_per_atom": 0.41, "unenhanced_sommerfeld_coefficient_mJ_per_K2_per_mol_of_atoms": 0.98, "density_g_per_cm3": 2.47, "volume_Å3_per_atom": 20.32, "magnetic_order": "none", "dimensions_of_bonding": 3, "is_polar": false, "nearest_neighbours_Å": {"Al–Al": 2.7, "Ca–Al": 3.24}, "neighbours": {"Ca1": "18 Al (6 at 3.25 and 12 at 3.57 Å) and 2 Ca at 3.79 Å", "Ca2": "12 Al (6 at 3.24, 3 at 3.31 and 3 at 3.32 Å) and 4 Ca (3 at 3.50 and 1 at 3.79 Å)", "Al1": "6 Al at 2.79 Å and 6 Ca at 3.32 Å [icosahedron]", "Al2": "9 Al (3 at 2.70, 3 at 2.75 and 3 at 3.25 Å) and 3 Ca at 3.25 Å", "Al3": "7 Al at 2.70 to 2.87 Å and 5 Ca (2 at 3.24, 1 at 3.31 and 2 at 3.57 Å) [icosahedron]"}, "lowest_mixture_of_other_formulas": [{"formula": "CaAl2", "space_group": "Fd-3m", "share_of_atoms": 0.75, "formation_energy_eV_per_atom": -0.363, "structure_is_from": "the Materials Project"}, {"formula": "Al", "share_of_atoms": 0.25}], "energy_above_that_mixture_meV_per_atom": 8}, "structure": {"cell": {"a": 5.633, "c": 26.619}, "sites": [["Ca", "3a", 0, 0, 0], ["Ca", "6c", 0, 0, 0.1423], ["Al", "3b", 0, 0, 0.5], ["Al", "6c", 0, 0, 0.3352], ["Al", "18h", 0.1637, 0.8363, 0.2511]], "relaxed_in": "r²SCAN", "before_relaxation": {"source": "a calculated one from the Alexandria database", "space_group": "R-3m", "cell": {"a": 5.658, "c": 26.766}, "sites": [["Ca", "3a", 0, 0, 0], ["Ca", "6c", 0, 0, 0.1423], ["Al", "3b", 0, 0, 0.5], ["Al", "6c", 0, 0, 0.3352], ["Al", "18h", 0.1635, 0.8365, 0.251]]}}, "notes_on_the_results": {"notes": ["Another structure of this formula, one from Alexandria in space group P6_3/mmc, lies 5 meV per atom above the crystal, which counts as a tie, and has nearly the same volume.", "No moments survive from a start with parallel spins."]}, "run_times": {"relaxation_and_ground_state": ["The learned potential PET-MAD, first guess at the structure, which DFT may not use (12 atoms): 9 s on 4 vCPUs (AMD EPYC).", "r²SCAN single point, 4 runs (12 atoms): from 8 s (196 k-points, light settings) to 13 s (32 k-points, spin-polarised) on 4 vCPUs (AMD EPYC), summing to 43 s.", "r²SCAN relaxation (12 atoms, 196 k-points, 4 steps): 8 s on 16 vCPUs (AMD EPYC).", "r²SCAN single point with band energies (12 atoms, 196 k-points, bands at 98 k-points): 8 s on 16 vCPUs (AMD EPYC).", "Together these used 7.7 vCPU-minutes."]}}